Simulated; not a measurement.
{"formula": "Li8N2Se", "space_group": "I4_1md", "property": "spin–orbit splittings at the band edges", "method": {"name": "r²SCAN with spin–orbit coupling", "program": "dft", "known_error": "In our tests on 11 semiconductors with no atom heavier than tellurium, r²SCAN's split-off energies were typically 5% under the measured ones (in Carrier and Wei, arXiv:cond-mat/0403409), while its gaps are usually too narrow, and its spin splittings have had only one test against measurement (Sakano et al., arXiv:1205.3005)."}, "notes": ["The bands, and so the gap, were made self-consistent with spin–orbit coupling, with no atom moved.", "Coordinates of k are in the reciprocal axes of the conventional cell.", "The remaining notes are on the crystal's structure and ground state.", "The gap in r²SCAN is typically 20 to 30% too narrow, by our tests."], "values": {"r²SCAN_gap_without_the_coupling_eV": 2.55, "r²SCAN_gap_with_the_coupling_eV": 2.54, "valence_top_at": "near k = (0.04, 0.04, 0)", "conduction_bottom_at": "Γ", "valence_spin_splitting_meV": 8, "valence_spin_splitting_coefficient_α_eV_Å": 0.1, "conduction_spin_splitting_meV": 0, "conduction_spin_splitting_coefficient_α_eV_Å": "under 0.05"}, "structure": {"cell": {"a": 7.02, "c": 9.897}, "sites": [["Li", "4a", 0, 0, 0], ["Li", "4a", 0, 0, 0.4229], ["Li", "8b", 0, 0.1533, 0.1935], ["Li", "16c", 0.1881, 0.2353, 0.5584], ["N", "8b", 0, 0.2685, 0.3841], ["Se", "4a", 0, 0, 0.7349]], "relaxed_in": "r²SCAN", "starting_structure": "a calculated one from the Materials Project"}, "ground_state": {"method": "r²SCAN", "program": "dft", "energy_above_hull_meV_per_atom": 0, "magnetic_order": "none"}, "notes_on_the_results": {"notes": ["Without the coupling, the valence edge at Γ has three levels within 67 meV. With it, the second pair of levels there lies 58 meV lower than the first, and the third 95 meV lower. The closest fit to one threefold level has a split-off energy of 47 meV. That doesn't count as a value, since unrelated levels can fit so small an energy by chance.", "Without the coupling, the conduction edge isn't a threefold level that lies clear of the other bands, so it gets no split-off energy.", "Spins at the valence edge: the band's two branches lie 7.7 meV apart. The edge lies 0.053 Å⁻¹ from Γ, where time reversal makes them meet, and 2.8 meV higher than the band there. Near Γ they part by 2αk, with a linear coefficient α of 0.10 eV Å across [0 0 1] and next to nothing along it. The spins circle round the point at right angles to k, in Rashba's pattern. Their component along any one axis makes up at most 50% of their squared length, with each direction of k weighted by its splitting squared. Rashba's pattern makes up 100% of the spins' squared length, with the same weights.", "Spins at the conduction edge: the band's two branches lie within 1 meV of each other. Near Γ they have no splitting that is linear in k, or one with a coefficient under 0.05 eV Å. The fit gives about 0.016, which is too small to be resolved here."]}, "run_times": {"this_property": ["r²SCAN+SOC single point with band energies (22 atoms, 75 k-points, with a search for the band edges over many further k-points): 33 s on 16 vCPUs (AMD EPYC)."]}}